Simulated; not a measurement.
{"formula": "Ti2Nb4C3P3", "space_group": "C2/c", "property": "Bader charges", "method": {"name": "r²SCAN, with Bader's analysis of the density", "program": "our DFT code", "known_error": "In our tests on over 100 crystals, our DFT code's and VASP's mean charges of an element differed by 0.01 e in the median, and by about 0.3 e at most, in perchlorates, where our DFT code's match a calculation with all the electrons."}, "notes": ["A Bader charge is not an oxidation state: in a salt it's usually smaller, and in an alloy it also counts how the atoms share the space.", "Our own script averages the atoms' charges, and gives any maximum of the density on a bond between two like atoms of a non-metal or metalloid to those atoms.", "Electrons between the atoms, as in an electride, count as an atom's unless the density has a maximum there."], "values": {"mean_charges_e": {"Ti": 1.61, "Nb": 1.58, "C": -1.88, "P": -1.29}, "mean_basin_volumes_Å3": {"Ti": 8.7, "Nb": 12.1, "C": 12.4, "P": 18.8}}, "structure": {"cell": {"a": 9.793, "b": 5.661, "c": 11.942, "beta": 105.85}, "sites": [["Ti", "8f", 0.0491, 0.0826, 0.8997], ["Nb", "8f", 0.1168, 0.415, 0.1007], ["Nb", "8f", 0.2173, 0.4171, 0.3994], ["C", "4c", 0.25, 0.25, 0], ["C", "8f", 0.0813, 0.2438, 0.5], ["P", "4e", 0, 0.5928, 0.25], ["P", "8f", 0.1619, 0.0787, 0.2499]], "relaxed_in": "r²SCAN", "starting_structure": "a calculated one from the Open Quantum Materials Database"}, "ground_state": {"method": "r²SCAN", "program": "our DFT code", "energy_above_hull_meV_per_atom": 0, "magnetic_order": "none"}, "run_times": {"this_property": ["Our DFT code, r²SCAN single point with Bader charges (24 atoms, 288 k-points): 29 s on 16 vCPUs (AMD EPYC)."]}}